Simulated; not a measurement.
{"formula": "CsNiNp2S4", "space_group": "Cmcm", "property": "Mössbauer parameters", "of": {"nucleus": "237Np"}, "method": {"name": "r²SCAN", "program": "dft", "known_error": "In our tests its isomer shifts missed 6 measured ones by 6 mm/s on average, of a range of 92."}, "notes": ["The parameters are for atoms at rest. They are calculated with harder PAW data than usual. Velocities are for the γ ray of 59.54 keV. The coupling is eQVzz, for the ground level's tabulated quadrupole moment Q of +3886 mb (Stone, IAEA, INDC(NDS)-0833, 2021).", "The isomer shift is against NpAl₂, from the density at the nucleus by a straight line that is fitted to the measured shifts of 6 sites. So few sites, of which only one is in a metal, make the known error itself unsure. The one of Np(VI) was missed by 16 mm/s when it was left out of the fit. We haven't compared this nucleus's calculated couplings with measured ones.", "Spin–orbit coupling is left out, which can move the gradients at and beside Np. In our tests it moved some heavy elements' by next to nothing, and Bi's in Bi₂Se₃ by over half.", "The gradients are those of the magnetic state, whose order, uneven filling of the orbitals or slight distortion can give a site a gradient or an asymmetry that the structure's symmetry forbids.", "The remaining notes are on the crystal's structure and ground state.", "A partly filled 5f shell has several states in r²SCAN, and a calculation can end in one that is up to 0.1 eV per atom above the lowest, with another gap and another ranking of the magnetic orders. In our tests, r²SCAN's volumes for metals with moments on uranium, plutonium or americium ran from 6% too small to 15% too large.", "The ground state's moments on neptunium are the spins alone, without the orbital moments that spin–orbit coupling brings. The real moments on neptunium, and their order, may be quite different, and in many such metals they vanish.", "DFT can miss strong correlation in the 5f bands of neptunium, so the real states at the Fermi level may be quite different.", "Without a U, r²SCAN can turn an insulating sulfide or selenide with moments into a metal, as r²SCAN did GaV₄S₈ in our tests, though most such metals had no gap in HSE06 either.", "r²SCAN can give a metal moments that are too large, or that the real one lacks, and can choose the wrong order."], "structure": {"cell": {"a": 4.047, "b": 14.279, "c": 13.799}, "sites": [["Cs", "4c", 0, 0.0993, 0.25], ["Ni", "4c", 0, 0.8309, 0.25], ["Np", "8f", 0, 0.3646, 0.0582], ["S", "4a", 0, 0, 0], ["S", "4c", 0, 0.4063, 0.25], ["S", "8f", 0, 0.2569, 0.6111]], "relaxed_in": "r²SCAN", "starting_structure": "a calculated one from the Alexandria database"}, "values": {"sites": {"Np": {"isomer_shift_mm_per_s": 21, "quadrupole_coupling_mm_per_s": null}}}, "ground_state": {"method": "r²SCAN", "program": "dft", "energy_above_hull_meV_per_atom": 18, "magnetic_order": "ferrimagnetic"}, "notes_on_the_results": {"notes": ["At Np the calculation gives a quadrupole coupling eQVzz of −9.95 mm/s, from Vzz = −5.09 along a and η = 0.94, with Vzz in 10²¹ V/m².", "No quadrupole coupling is given as a value, since the f shell may be partly filled, and this calculation can't be relied on for which of its orbitals are filled.", "No hyperfine field is given, since at Np it usually comes mostly from the 5f electrons' orbital moment, which needs spin–orbit coupling."]}, "run_times": {"this_property": ["r²SCAN single point with electric field gradients, 2 runs (16 atoms, spin-polarised, 800 eV cutoff): 4.6 min (240 k-points) and 32 min (576 k-points) on 16 vCPUs."]}}